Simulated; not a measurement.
{"formula": "Na6CuF12", "space_group": "R-3", "property": "effective masses", "method": {"name": "r²SCAN without spin–orbit coupling or phonons, as the bare bands' conductivity masses, averaged over each edge's carriers at 300 K", "program": "The DFT code and BoltzTraP2 26.3.1"}, "notes": ["A carrier's mass is the harmonic mean over directions.", "The distance to the next band is the least at one k-point, among the states within 0.1 eV of the edge.", "A density-of-states mass is that of one band with both spins which would hold as many carriers.", "The moments are held in their order, which a real crystal may have lost at 300 K. Another order, even of nearly the same energy, can halve or double a heavy mass.", "Coordinates of k are in the reciprocal axes of the conventional cell.", "The remaining notes are on the crystal's structure and ground state.", "r²SCAN can choose the wrong magnetic order, or give one to a crystal that really has none."], "caution": "Some of these results are doubtful; see the notes after them.", "values": {"electron_mass_mₑ": 3.7, "electron_masses_by_direction_mₑ": {"in the ab plane": 4.2, "along c": 3.0}, "electron_density_of_states_mass_mₑ": 2.1, "effective_density_of_conduction_states_at_300_K_per_cm3": 7.9e+19, "conduction_bottom_at": "zone-boundary point k = (0, 1, 0.5)", "distance_to_the_next_conduction_band_of_its_spin_eV": 0.35, "distance_to_the_conduction_bottom_of_the_other_spin_eV": "over 5", "hole_mass_mₑ": 6.6, "hole_masses_by_direction_mₑ": {"in the ab plane": 5.7, "along c": 9.7}, "hole_density_of_states_mass_mₑ": 9.6, "effective_density_of_valence_states_at_300_K_per_cm3": 7.5e+20, "valence_top_at": "zone-boundary point k = (0.5, 0.5, 0)", "distance_to_the_next_valence_band_of_its_spin_eV": 0.0, "distance_to_the_valence_top_of_the_other_spin_eV": 0.7}, "structure": {"cell": {"a": 9.657, "c": 9.153}, "sites": [["Na", "18f", 0.0563, 0.4745, 0.3252], ["Cu", "3a", 0, 0, 0], ["F", "18f", 0.042, 0.1823, 0.8889], ["F", "18f", 0.0802, 0.2501, 0.3943]], "relaxed_in": "r²SCAN", "starting_structure": "a calculated one from the Alexandria database"}, "ground_state": {"method": "r²SCAN", "program": "dft", "energy_above_hull_meV_per_atom": 31, "magnetic_order": "ferromagnetic"}, "notes_on_the_results": {"notes": ["Electrons, whose edge lies at the zone-boundary point k = (0, 1, 0.5): 4.23 mₑ in the ab plane and 2.95 along c, with a harmonic mean of 3.69. Their density-of-states mass, that of one band with both spins which would hold as many carriers as all their valleys do, is 2.15 mₑ. At the edge's own wavevector, the next band of its spin lies 0.54 eV higher. Among the states within 0.1 eV of the edge, that vertical distance falls to about 0.35 eV. The other spin's edge lies about 6.40 eV higher.", "The gap of these bands, 0.53 eV, is well under HSE06's, 2.69, but HSE06 can overstate the gaps of such compounds, so either may be the nearer.", "The real crystal may be a metal, without these band edges.", "The remaining notes are on the crystal's structure and ground state.", "The gap depends on the magnetic order: on the k-points of the final runs in r²SCAN, an order with opposed spins at +15.7 meV per Cu has a gap about 0.4 eV wider than the given order's.", "Without a U, the gap in r²SCAN of a compound with moments on an open d shell can be several times too narrow."], "on_the_method": {"known_error": "We have no test on magnets or on bands as narrow as its electrons' and holes', whose masses depend strongly on the functional, and whose real carriers often hop as small polarons."}}, "run_times": {"this_property": ["r²SCAN single point with band energies, 6 runs (19 atoms, 160 k-points, spin-polarised): from 14 s (bands at 1 k-point) to 92 s (bands at 293 k-points) on 16 vCPUs (Intel Xeon), summing to 4.9 min.", "BoltzTraP2, band interpolation and Boltzmann transport (19 atoms, 5 bands, 363 irreducible k-points): 5 s on 4 vCPUs (Intel Xeon).", "Together these used 79 vCPU-minutes."]}}